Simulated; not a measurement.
{"formula": "Cs2Si(OH)6", "space_group": "R-3", "property": "band gap", "method": {"name": "HSE06, without phonons or spin–orbit coupling, but for the values that name the coupling", "program": "dft"}, "notes": ["Coordinates of k are in the reciprocal axes of the conventional cell."], "structure": {"cell": {"a": 6.959, "c": 13.458}, "sites": [["Cs", "6c", 0, 0, 0.2944], ["Si", "3a", 0, 0, 0], ["O", "18f", 0.0944, 0.4961, 0.7431], ["H", "18f", 0.066, 0.5937, 0.7833]], "relaxed_in": "r²SCAN", "starting_structure": "a guess, made by putting other elements into a structure that a learned potential had relaxed, and scaling its cell"}, "values": {"band_gap_eV": 6.07, "gap_type": "indirect", "valence_top_at": "zone-boundary point k = (0.5, 0, 0.5)", "conduction_bottom_at": "Γ", "least_direct_gap_eV": 6.14, "least_direct_gap_at": "Γ", "band_gap_with_spin_orbit_eV": 6.06}, "ground_state": {"method": "r²SCAN", "program": "dft", "energy_above_hull_meV_per_atom": 75, "band_gap_eV": 4.96, "magnetic_order": "none"}, "notes_on_the_results": {"notes": ["The gap with spin–orbit coupling is HSE06's, less the 0.01 eV that the coupling takes from the gap in r²SCAN on this structure."], "on_the_method": {"known_error": "In our tests on 19 crystals other than halides to which it gave over 6 eV, HSE06 missed the measured gap, mostly an edge of absorption, by 0.65 eV on average, and was usually too narrow."}}, "run_times": {"this_property": ["HSE06 single point with band energies (15 atoms, 3×3×3 k-mesh, bands at 3 k-points): 12 s on 16 vCPUs (Intel Xeon).", "r²SCAN+SOC single point with band energies (15 atoms, 50 k-points, with a search for the band edges over many further k-points): 8 s on 16 vCPUs (Intel Xeon).", "Together these used 5.3 vCPU-minutes.", "Of these, the runs added for a study of the band edges with spin–orbit coupling (methods run: r²SCAN+SOC) used 2.1 vCPU-minutes.", "A calculation may also rest on runs that weren't added for it."]}}